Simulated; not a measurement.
{"formula": "SrCaMnWO6", "space_group": "F-43m", "property": "Bader charges", "method": {"name": "r²SCAN+U (U = 1.7 eV on Mn and 3 eV on W), with Bader's analysis of the density", "program": "our DFT code", "known_error": "In our tests on over 100 crystals, our DFT code's and VASP's mean charges of an element differed by 0.01 e in the median, and by about 0.3 e at most, in perchlorates, where our DFT code's match a calculation with all the electrons."}, "notes": ["A Bader charge is not an oxidation state: in a salt it's usually smaller, and in an alloy it also counts how the atoms share the space.", "Our own script averages the atoms' charges, and gives any maximum of the density on a bond between two like atoms of a non-metal or metalloid to those atoms.", "The values leave out spin–orbit coupling.", "The remaining notes are on the crystal's structure and ground state.", "In our tests on oxides of divalent Mn or Ni, the gap in r²SCAN with a U was mostly too narrow, by up to 1.8 eV.", "r²SCAN+U can choose the wrong magnetic order, or give one to a crystal that really has none."], "values": {"mean_charges_e": {"Sr": 1.66, "Ca": 1.68, "Mn": 1.58, "W": 3.19, "O": -1.35}, "mean_basin_volumes_Å3": {"Sr": 16.4, "Ca": 13.4, "Mn": 8.7, "W": 8.2, "O": 13.6}}, "structure": {"cell": {"a": 8.003}, "sites": [["Sr", "4a", 0, 0, 0], ["Ca", "4b", 0.5, 0.5, 0.5], ["Mn", "4c", 0.25, 0.25, 0.25], ["W", "4d", 0.75, 0.75, 0.75], ["O", "24g", 0.5117, 0.25, 0.25]], "relaxed_in": "r²SCAN+U (U = 1.7 eV on Mn and 3 eV on W)", "starting_structure": "a calculated one from the Materials Project"}, "ground_state": {"method": "r²SCAN+U", "program": "our DFT code", "energy_above_hull_meV_per_atom": 95, "magnetic_order": "antiferromagnetic"}, "run_times": {"this_property": ["Our DFT code, r²SCAN+U single point with Bader charges (20 atoms, 256 k-points, spin-polarised): 49 s on 16 vCPUs (AMD EPYC)."]}}